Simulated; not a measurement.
{"reaction": "ZrCp2(OiPr)2 → ZrCp2(OH)(OiPr) + propene", "what": "Loss of an alkene from OiPr in bis(cyclopentadienyl)diisopropoxozirconium, in the gas", "ligands": {"Cp": "cyclopentadienyl", "OiPr": "isopropoxo", "OH": "hydroxo"}, "about": "Each species is calculated as one uncharged molecule in vacuum, in its lowest form found, whatever its form in a real solid, liquid or vapour. Molecules are chosen to fill series, and some have never been made.", "series": ["Loss of an alkene from OiPr in MCp2(OiPr)2, in the gas"], "method": {"program": "The DFT code, in Gaussian basis sets, with all electrons and scalar relativity (X2C).", "structures": "Shapes, conformers and spins were searched with the learned potential OrbMol-v2. The lowest few of each spin were then relaxed in PBE0-D3(BJ), which also gave the harmonic vibrations. That used x2c-TZVPPall on C and H, and the energies' basis on other atoms.", "energies": "Single points on those structures, each with a search for lower electronic states, in x2c-TZVPPall (quadruple zeta from K on) with added diffuse functions, and with no counterpoise correction. Open shells are unrestricted, and so is a singlet where that lowers it. Each species has the spin that is lowest in ωB97M-V, which is the main method. ωB97M(2) is a double hybrid.", "thermal_terms": "An ideal gas at 1 bar, of rigid rotors with PBE0-D3(BJ)'s unscaled harmonic vibrations. The entropy of modes under about 100 cm⁻¹ is damped by Grimme's formula. Only one conformer counts, so entropies and free energies of floppy molecules are rough. All the methods share these terms, and the spin–orbit shift.", "charges_and_bond_orders": "Intrinsic charges and spin populations come from the DFT code's own form of intrinsic atomic orbitals, and bond orders are Wiberg–Mayer indices in similar orbitals.", "spin_orbit_coupling": "Its shift is that of self-consistent two-component PBE0, in a triple-zeta basis with spin–orbit core potentials on heavy atoms. A light degenerate radical has its first-order lowering instead, and a free F, Cl or Br atom has its hydride's shift plus that lowering (an atom's from the DFT code's built-in PBE atom)."}, "check_against_measurements": "This kind of step is unchecked, as the check had no such case. On 16 measured enthalpies of reductive elimination (of H2, CH4, SiH4 or a halogen, mostly from groups 13 and 14), ωB97M-V is off by a mean of 11 kJ/mol (3.7%), and passes the marks that were set beforehand.", "check_of_the_search": "Of 139 random reactions that were searched again, with 2.5 times the effort and other random starts, 0 of 263 species and 2 of 32 saddles came out over 4 kJ/mol lower. The largest fall in a barrier was 41 kJ/mol (13%). The reaction enthalpies moved by a mean of 0.1 kJ/mol (0.04%). That leaves out 1 whose repeat hadn't ended.", "products_less_reactants": {"enthalpy_at_298_K_kJ_per_mol": {"ωB97M-V": 73.7, "PBE0-D3(BJ)": 82.5, "r²SCAN-D4": 75.9, "ωB97M(2)": 76.4}, "agreement": "The 4 values agree on its sign. They span 9 kJ/mol, or 12% of ωB97M-V's.", "its_parts_kJ_per_mol": {"ωB97M-V electronic energy": 84.6, "spin–orbit shift": 0.0, "PBE0-D3(BJ) zero-point energy": -13.0, "heating to 298 K": 2.0}, "PBE0-D3(BJ)_entropy_at_298_K_J_per_mol_K": 192, "ωB97M-V_Gibbs_energy_at_1_bar_kJ_per_mol": {"298 K": 16, "500 K": -25, "700 K": -68}, "D3(BJ)_dispersion's_part_of_PBE0's_value_kJ_per_mol": 18.1}, "barrier": {"path": "One step, in the reactant's spin, in which a hydrogen moves from the alkyl group's second carbon to the ligand's donor atom, whose bond to that group breaks. No other mechanism was searched, and one may be faster.", "search": "It's the lowest found in 48 tries with the learned potential OrbMol-v2, refined in PBE0-D3(BJ). It was followed downhill to both sides in PBE0-D3(BJ) too.", "check_against_measurements": "This kind of step is unchecked, as the check had no such case. A check on 9 measured activation energies (of β-hydride elimination from alkyls of B, Al and Ga, and of the decay of SiH4, Si2H6 and GeH4) missed its marks, as only 5 gave a saddle in PBE0. With ωB97M-V added for such saddles, 9 of the same cases give one, and ωB97M-V is off by a mean of 10 kJ/mol (6.3%), and most on Si2H6, whose saddle lies under its products. Its changes between like molecules are 83% off, and too few are clear for a verdict.", "from_the_separate_reactants_to_the_saddle_without_tunnelling": {"enthalpy_at_298_K_kJ_per_mol": {"ωB97M-V": 263.0, "PBE0-D3(BJ)": 256.4, "r²SCAN-D4": 243.3, "ωB97M(2)": 262.1}, "agreement": "The 4 values agree on its sign. They span 20 kJ/mol, or 7% of ωB97M-V's.", "its_parts_kJ_per_mol": {"ωB97M-V electronic energy": 283.4, "spin–orbit shift": 0.0, "PBE0-D3(BJ) zero-point energy": -21.1, "heating to 298 K": 0.7}, "PBE0-D3(BJ)_entropy_at_298_K_J_per_mol_K": 10, "ωB97M-V_Gibbs_energy_at_1_bar_kJ_per_mol": {"298 K": 260, "500 K": 258, "700 K": 256}, "D3(BJ)_dispersion's_part_of_PBE0's_value_kJ_per_mol": -1.4}, "saddle_in_PBE0-D3(BJ)": {"imaginary_wavenumber_cm⁻¹": 1771, "breaking": [{"bond": "C–H", "length_Å": 1.47, "order": 0.36}, {"bond": "O–C", "length_Å": 1.783, "order": 0.53}], "forming": [{"bond": "O–H", "length_Å": 1.18, "order": 0.44}], "moving_hydrogen's_intrinsic_charge_e": 0.34, "centre's_intrinsic_charge_e": 1.43, "atoms_Å": "Zr 0.000 0.000 0.000; C 2.146 -1.274 0.481; C 1.835 -1.555 -0.874; C 1.979 -0.367 -1.605; C 2.382 0.652 -0.711; C 2.506 0.083 0.568; H 2.139 -1.981 1.296; H 1.536 -2.513 -1.270; H 1.780 -0.244 -2.659; H 2.562 1.684 -0.966; H 2.762 0.612 1.472; C -2.372 -0.522 0.777; C -2.329 -0.890 -0.578; C -1.428 -1.965 -0.712; C -0.932 -2.277 0.574; C -1.510 -1.382 1.493; H -2.942 0.294 1.194; H -2.854 -0.403 -1.383; H -1.173 -2.467 -1.633; H -0.232 -3.064 0.811; H -1.315 -1.347 2.554; C -1.121 3.154 2.410; C -0.547 1.772 2.664; C 0.521 1.790 3.743; O -0.018 1.261 1.484; H -1.578 3.560 3.315; H -1.878 3.112 1.626; H -0.331 3.834 2.085; H -1.367 1.118 3.003; H 1.345 2.442 3.442; H 0.119 2.157 4.689; H 0.919 0.786 3.903; C 0.115 3.672 -1.308; C -0.113 2.665 -2.385; C -1.303 2.707 -3.172; O -0.592 1.187 -1.509; H 0.814 3.326 -0.547; H -0.827 3.924 -0.820; H 0.516 4.583 -1.763; H 0.790 2.266 -2.839; H -1.422 1.560 -2.260; H -2.001 3.513 -2.972; H -1.240 2.384 -4.205"}}, "rates": {"method": "Transition-state theory for this one path, with no tunnelling or recrossing. It's capped where the step or its reverse would outrun the collisions of hard spheres 5 Å across. It's the forward rate alone, in the high-pressure limit, so a small molecule at a reactor's pressure can be far slower, and a surface far faster. The rates aren't checked against measurements, and an error of 10 kJ/mol changes one 8-fold at 300 °C. The methods share their entropies, whose error can be tenfold too, and isn't in the spread.", "200 °C": {"log10_of_the_rate_per_s": {"ωB97M-V": -15.5, "PBE0-D3(BJ)": -14.8, "r²SCAN-D4": -13.4, "ωB97M(2)": -15.4}, "spread_across_methods_in_powers_of_ten": 2.2, "in_ωB97M-V": {"set_by": "the saddle", "ΔH_kJ_per_mol": 264, "log10_of_the_prefactor_of_exp(−ΔH/RT)_per_s": 13.6}}, "300 °C": {"log10_of_the_rate_per_s": {"ωB97M-V": -10.4, "PBE0-D3(BJ)": -9.8, "r²SCAN-D4": -8.6, "ωB97M(2)": -10.3}, "spread_across_methods_in_powers_of_ten": 1.8, "in_ωB97M-V": {"set_by": "the saddle", "ΔH_kJ_per_mol": 264, "log10_of_the_prefactor_of_exp(−ΔH/RT)_per_s": 13.7}}, "400 °C": {"log10_of_the_rate_per_s": {"ωB97M-V": -6.7, "PBE0-D3(BJ)": -6.2, "r²SCAN-D4": -5.2, "ωB97M(2)": -6.7}, "spread_across_methods_in_powers_of_ten": 1.5, "in_ωB97M-V": {"set_by": "the saddle", "ΔH_kJ_per_mol": 265, "log10_of_the_prefactor_of_exp(−ΔH/RT)_per_s": 13.8}}}, "species": [{"species": "ZrCp2(OiPr)2", "name": "bis(cyclopentadienyl)diisopropoxozirconium", "formula": "C16H24O2Zr", "spin": "singlet", "starts_relaxed": {"by the learned potential": 48, "by DFT, until clearly higher": 2}, "in_PBE0-D3(BJ)": {"bonds_to_the_centre": [{"ligand": "Cp", "count": 2, "binds": "by 5 of its 5 possible donor atoms", "distances_Å": {"Zr–C": [2.542, 2.559, 2.562, 2.566, 2.567]}, "sum_of_those_bonds'_orders": 1.09, "ligand's_intrinsic_charge_e": -0.34}, {"ligand": "OiPr", "count": 2, "distances_Å": {"Zr–O": 1.955}, "bond_order": 0.93, "relaxed_force_constant_N_per_m": 256, "ligand's_intrinsic_charge_e": -0.39}], "angles_degrees": {"Cp–Zr–Cp": [128], "Cp–Zr–O": [106], "O–Zr–O": [101]}, "centre's_charge_e": {"intrinsic": 1.45, "Bader": 2.36}, "dipole_moment_D": 0.47, "highest_filled_level_eV": -6.33, "orbital_gap_eV": 6.06, "zero_point_energy_kJ_per_mol": 957.0, "entropy_at_298_K_J_per_mol_K": 629, "strongest_harmonic_infrared_bands_[cm⁻¹,km/mol]": [[812, 393], [1038, 191], [1045, 147], [1197, 299], [1214, 284]], "atoms_Å": "Zr 0.000 0.000 0.000; C 2.117 -1.366 0.337; C 1.747 -1.570 -1.016; C 1.896 -0.350 -1.693; C 2.367 0.610 -0.767; C 2.523 -0.026 0.475; H 2.118 -2.113 1.116; H 1.405 -2.497 -1.447; H 1.664 -0.169 -2.732; H 2.559 1.651 -0.975; H 2.821 0.451 1.395; C -2.385 -0.526 0.779; C -2.362 -0.812 -0.595; C -1.489 -1.896 -0.804; C -1.000 -2.308 0.460; C -1.548 -1.460 1.434; H -2.933 0.275 1.251; H -2.861 -0.247 -1.366; H -1.257 -2.349 -1.755; H -0.321 -3.126 0.642; H -1.345 -1.494 2.494; C -1.148 2.943 2.403; C -0.527 1.603 2.754; C 0.469 1.722 3.893; O 0.102 1.065 1.636; H -1.680 3.367 3.257; H -1.850 2.832 1.574; H -0.371 3.645 2.093; H -1.335 0.924 3.074; H 1.278 2.400 3.613; H -0.009 2.108 4.796; H 0.903 0.747 4.122; C -0.136 3.688 -1.459; C -0.240 2.361 -2.190; C -1.268 2.407 -3.306; O -0.569 1.351 -1.292; H 0.600 3.623 -0.656; H -1.100 3.945 -1.014; H 0.158 4.490 -2.140; H 0.743 2.139 -2.639; H -2.254 2.640 -2.896; H -1.012 3.169 -4.046; H -1.326 1.441 -3.810"}}, {"species": "ZrCp2(OH)(OiPr)", "name": "bis(cyclopentadienyl)(hydroxo)(isopropoxo)zirconium", "formula": "C13H18O2Zr", "spin": "singlet", "starts_relaxed": {"by the learned potential": 40, "by DFT, until clearly higher": 2}, "in_PBE0-D3(BJ)": {"bonds_to_the_centre": [{"ligand": "Cp", "count": 1, "binds": "by 5 of its 5 possible donor atoms", "distances_Å": {"Zr–C": [2.534, 2.54, 2.548, 2.555, 2.56]}, "sum_of_those_bonds'_orders": 1.13, "ligand's_intrinsic_charge_e": -0.31}, {"ligand": "Cp", "count": 1, "binds": "by 5 of its 5 possible donor atoms", "distances_Å": {"Zr–C": [2.539, 2.556, 2.565, 2.569, 2.569]}, "sum_of_those_bonds'_orders": 1.09, "ligand's_intrinsic_charge_e": -0.34}, {"ligand": "OH", "count": 1, "distances_Å": {"Zr–O": 1.994}, "bond_order": 0.9, "relaxed_force_constant_N_per_m": 256, "ligand's_intrinsic_charge_e": -0.43}, {"ligand": "OiPr", "count": 1, "distances_Å": {"Zr–O": 1.952}, "bond_order": 0.94, "relaxed_force_constant_N_per_m": 260, "ligand's_intrinsic_charge_e": -0.38}], "angles_degrees": {"Cp–Zr–Cp": [129], "Cp–Zr–O": [103, 106, 107], "O–Zr–O": [102]}, "centre's_charge_e": {"intrinsic": 1.46, "Bader": 2.36}, "dipole_moment_D": 1.02, "highest_filled_level_eV": -6.46, "orbital_gap_eV": 6.16, "zero_point_energy_kJ_per_mol": 734.7, "entropy_at_298_K_J_per_mol_K": 556, "strongest_harmonic_infrared_bands_[cm⁻¹,km/mol]": [[529, 232], [567, 76], [813, 364], [1042, 177], [1204, 323]], "atoms_Å": "Zr 0.000 0.000 0.000; C 0.782 -2.379 0.508; C -0.009 -2.461 -0.661; C 0.663 -1.778 -1.688; C 1.870 -1.263 -1.153; C 1.944 -1.653 0.197; H 0.528 -2.782 1.476; H -0.972 -2.941 -0.743; H 0.320 -1.663 -2.704; H 2.609 -0.687 -1.689; H 2.716 -1.370 0.893; C 0.195 1.373 -2.148; C -1.146 0.919 -2.071; C -1.764 1.580 -0.995; C -0.808 2.405 -0.380; C 0.403 2.284 -1.103; H 0.928 1.064 -2.877; H -1.618 0.211 -2.736; H -2.773 1.419 -0.650; H -0.970 3.020 0.492; H 1.333 2.782 -0.873; O 1.163 0.767 1.427; H 1.068 1.659 1.754; C -1.837 -1.219 3.268; C -2.241 -1.432 1.820; C -3.743 -1.319 1.627; O -1.594 -0.504 1.008; H -2.298 -1.964 3.919; H -0.753 -1.283 3.374; H -2.149 -0.226 3.599; H -1.933 -2.447 1.522; H -4.005 -1.471 0.579; H -4.273 -2.062 2.228; H -4.084 -0.325 1.926"}}, {"species": "propene", "name": "propene", "formula": "C3H6", "smiles": "C=CC", "spin": "singlet"}], "run_times": ["search over shapes, conformers and spins, with the learned potential OrbMol-v2, 3 runs (9 to 43 atoms): 18 to 1,332 s each on 4 vCPUs (AMD EPYC).", "PBE0-D3(BJ) relaxations and vibrations, in the DFT code, 2 runs (34 to 43 atoms): 598 to 1,277 s each on 16 vCPUs (AMD EPYC).", "single points in four functionals, with PBE0's charges and bond orders, in the DFT code, 3 runs (34 to 43 atoms): 382 to 433 s each on 16 vCPUs (AMD EPYC).", "PBE0-D3(BJ) relaxations and vibrations, in the DFT code (9 atoms): 12 s on 4 vCPUs (AMD EPYC).", "single points in four functionals, with PBE0's charges and bond orders, in the DFT code (9 atoms): 27 s on 4 vCPUs (AMD EPYC).", "PBE0 single points without and with spin–orbit coupling, in the DFT code, 3 runs (34 to 43 atoms): 38 to 58 s each on 16 vCPUs (AMD EPYC).", "PBE0 single points without and with spin–orbit coupling, in the DFT code (9 atoms): 4 s on 4 vCPUs (AMD EPYC).", "search for the saddle point, with the learned potential OrbMol-v2 (43 atoms): 2,097 s on 4 vCPUs (AMD EPYC).", "PBE0-D3(BJ) saddle search and vibrations, in the DFT code (43 atoms): 1,929 s on 16 vCPUs (AMD EPYC)."]}